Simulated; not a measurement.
{"formula": "Co2NiSi2", "space_group": "Pmma", "property": "plasma frequency and Fermi velocity", "method": {"name": "r²SCAN", "program": "The DFT code and BoltzTraP2 26.3.1", "known_error": "In our tests on 28 metals, its plasma frequencies missed the measured ones by 13% in the median and were mostly too high, most of all in the magnets Fe and FeSn, at 1.7 and 2.6 times the measured."}, "notes": ["BoltzTraP2 interpolated the bands from 308 irreducible k-points. The sums over the Fermi surface are at 300 K, without spin–orbit coupling. The plasma frequency is Drude's, unscreened. All electrons are taken to have one mean free path λ, which isn't calculated. Correlations that make electrons heavier are left out.", "These are the figures of the magnetic order that is given, and can change much with that order.", "The remaining notes are on the crystal's structure and ground state.", "r²SCAN puts the magnetic metals Cr, Fe and Co too low in energy beside many of their compounds, so one that has been made can seem unstable, most of all where that element is among its competing phases."], "caution": "The crystal's structure or ground state is in some doubt; see the notes after the results.", "structure": {"cell": {"a": 4.808, "b": 3.676, "c": 6.396}, "sites": [["Co", "2a", 0, 0, 0], ["Co", "2e", 0.25, 0, 0.3353], ["Ni", "2d", 0, 0.5, 0.5], ["Si", "2e", 0.25, 0, 0.6899], ["Si", "2f", 0.25, 0.5, 0.1282]], "relaxed_in": "r²SCAN", "starting_structure": "a calculated one from the Open Quantum Materials Database"}, "values": {"plasma_frequency_eV": 4.28, "rms_fermi_velocity_1e5_m_per_s": 4.38, "resistivity_times_mean_free_path_1e-16_ohm_m2": 12.6, "lowest_plasma_frequency_eV": 2.36, "highest_plasma_frequency_eV": 6.57, "resistivity_times_mean_free_path_along_best_axis_1e-16_ohm_m2": 5.88, "resistivity_times_mean_free_path_along_worst_axis_1e-16_ohm_m2": 30.8, "spin_polarisation_of_current_percent": -3}, "ground_state": {"method": "r²SCAN", "program": "dft", "energy_above_hull_meV_per_atom": 89, "magnetic_order": "ferromagnetic"}, "notes_on_the_results": {"notes": ["The plasma frequency is 6.57 eV along b, 2.51 along c and 2.36 along a, with a root mean square of 4.28.", "The resistivity times λ is 5.88 × 10⁻¹⁶ Ω m² along b, 27.7 along c and 30.8 along a, with a harmonic mean of 12.6.", "The mean plasma frequency is 2.98 eV for the majority spin and 3.07 eV for the minority spin, which add in squares. In these sums the two spins have 0.24 and 0.17 states per eV and atom, with root-mean-square velocities of 4.00 and 4.86 × 10⁵ m/s. With one relaxation time, the current's spin polarisation is 3%, in favour of the minority spin.", "The remaining notes are on the crystal's structure and ground state.", "DFT often gives a metal weak moments that the real one lacks, so this one's may not be real."]}, "run_times": {"this_property": ["r²SCAN single point with band energies, 3 runs (10 atoms, 768 k-points, spin-polarised): from 18 s (bands at 308 k-points) to 30 s (bands at 320 k-points) on 16 vCPUs (AMD EPYC), summing to 73 s.", "BoltzTraP2, band interpolation and Boltzmann transport, 2 runs (10 atoms, 16 bands): 7 s (120 irreducible k-points) and 8 s (308 irreducible k-points) on 4 vCPUs (AMD EPYC).", "Together these used 20 vCPU-minutes."]}}